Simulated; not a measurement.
{"formula": "YCuSi", "space_group": "I4_1md", "property": "orbital make-up of the electronic states", "method": {"name": "r²SCAN, with Löwdin's projections of the states", "program": "our DFT code", "known_error": "In our tests on 61 crystals, our DFT code and VASP agreed within 0.05 eV on a centre and 1 point on a share nine times in ten, but another choice of orbitals often changes a share by 10 to 60% of itself, and typically moves a centre by 0.1 eV, or by 0.3 for an early metal's d and 0.7 for a metal's p."}, "notes": ["Our DFT code projects the states on free atoms' orbitals, made orthogonal by Löwdin's method, and our own script averages over energy, so counts and shares are approximate.", "A shell's centre is the mean energy of the middle 80% of its filled states, over all its element's atoms, and its marks are the means around their 10% and 90% points. Its count includes its share of the bonds, so a formally empty shell has one too.", "Energies are from the Fermi level, and states are counted down to −12 eV, or −17 for Y 4d and Si 3p. A shell may have gaps between its marks, so its centre is a mean and needn't be a level. Weight in a distant band can pull a mark far out, and the centre too.", "Densities of states are of both spins, and are converged to about 5%, except beside narrow peaks and in dips. Those at the Fermi level are averaged over about 0.1 eV, so beside a steep edge they take in its tail.", "The rest of the states lies in shells that aren't named, such as most elements' outer s, or in no orbital, as between the atoms. Most metals' empty p shells aren't projected on, so their neighbours' counts and shares take in part of that weight.", "The d shell of Y is wide enough to take in part of the neighbours' states, so its weight in the filled states and at the Fermi level can be too high."], "structure": {"cell": {"a": 4.026, "c": 13.886}, "sites": [["Y", "4a", 0, 0, 0], ["Cu", "4a", 0, 0, 0.4153], ["Si", "4a", 0, 0, 0.5835]], "relaxed_in": "r²SCAN", "starting_structure": "a calculated one from the Alexandria database"}, "values": {"filled_shells": {"Y 4d": {"electrons_per_atom": 2.1, "centre_eV": -2.32, "lower_mark_eV": -6.9, "upper_mark_eV": -0.2}, "Cu 3d": {"electrons_per_atom": 9.7, "centre_eV": -3.65, "lower_mark_eV": -4.4, "upper_mark_eV": -2.7}, "Si 3p": {"electrons_per_atom": 3.4, "centre_eV": -2.58, "lower_mark_eV": -4.9, "upper_mark_eV": -0.6}}, "states_at_the_fermi_level_per_eV_per_atom": 0.58, "mean_states_per_eV_per_atom_in_ranges_from_the_fermi_level": {"−1.5 to 0 eV": 0.59, "−0.3 to 0 eV": 0.58, "0 to 0.3 eV": 0.56, "0 to 1.5 eV": 0.42}, "shares_at_the_fermi_level_percent": {"Y 4d": 55, "Si 3p": 23, "Cu 3d": 8, "the rest": 15}, "states_at_the_fermi_level_per_eV_per_atom_of_its_element": {"Y 4d": 0.96, "Cu 3d": 0.14, "Si 3p": 0.4}}, "ground_state": {"method": "r²SCAN", "program": "our DFT code", "energy_above_hull_meV_per_atom": 32, "magnetic_order": "none"}, "notes_on_the_results": {"notes": ["Within 1.5 eV of the Fermi level the density of states, per eV and atom and averaged over about 0.1 eV, is highest (0.72) at −1.20 eV. It stays above half of that from −2.38 to +0.93 eV, which reaches beyond those 1.5 eV. Within 1.5 eV of the Fermi level it is lowest (0.23) at the upper end of that range.", "The remaining notes are on the crystal's structure and ground state.", "The crystal lies 32 meV per atom above another structure of this formula, a measured one (COD 1542223) in space group P6_3/mmc."]}, "run_times": {"this_property": ["Our DFT code, r²SCAN single point with density of states (6 atoms, 9×9×9 k-mesh, 17×17×17 k-mesh for the density of states): 21 s on 16 vCPUs (Intel Xeon)."]}}